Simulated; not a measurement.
{"formula": "C15H7NO3", "space_group": "P2_1", "property": "spin–orbit splittings at the band edges", "method": {"name": "r²SCAN with spin–orbit coupling", "program": "dft", "known_error": "In our tests on 11 semiconductors with no atom heavier than tellurium, r²SCAN's split-off energies were typically 5% under the measured ones (in Carrier and Wei, arXiv:cond-mat/0403409), while its gaps are usually too narrow, and its spin splittings have had only one test against measurement (Sakano et al., arXiv:1205.3005)."}, "notes": ["The bands, and so the gap, were made self-consistent with spin–orbit coupling, with no atom moved.", "Coordinates of k are in the reciprocal axes of the conventional cell."], "caution": "The crystal's structure or ground state is in some doubt; see the notes after the results.", "values": {"r²SCAN_gap_without_the_coupling_eV": 1.6, "r²SCAN_gap_with_the_coupling_eV": 1.59, "valence_top_at": "near k = (0, 0.46, 0)", "conduction_bottom_at": "near k = (0, 0.42, 0)", "valence_spin_splitting_meV": 3, "conduction_spin_splitting_meV": 0}, "structure": {"cell": {"a": 7.647, "b": 5.234, "c": 12.366, "beta": 91.2}, "sites": [["C", "2a", 0.0166, 0, 0.1729], ["C", "2a", 0.0581, 0.1705, 0.0913], ["C", "2a", 0.0672, 0.1457, 0.667], ["C", "2a", 0.0985, 0.6233, 0.2843], ["C", "2a", 0.1376, 0.8066, 0.2031], ["C", "2a", 0.1456, 0.9766, 0.5826], ["C", "2a", 0.1518, 0.5305, 0.7709], ["C", "2a", 0.1826, 0.3387, 0.6891], ["C", "2a", 0.2185, 0.1569, 0.0398], ["C", "2a", 0.2222, 0.4395, 0.314], ["C", "2a", 0.3027, 0.7961, 0.1524], ["C", "2a", 0.3305, 0.3142, 0.6144], ["C", "2a", 0.3401, 0.9745, 0.0707], ["C", "2a", 0.3851, 0.4322, 0.2649], ["C", "2a", 0.4246, 0.607, 0.1858], ["H", "2a", 0.0368, 0.8163, 0.9306], ["H", "2a", 0.1901, 0.3022, 0.3759], ["H", "2a", 0.2472, 0.2933, 0.9765], ["H", "2a", 0.3869, 0.02, 0.501], ["H", "2a", 0.4668, 0.9668, 0.0329], ["H", "2a", 0.4801, 0.2882, 0.2882], ["H", "2a", 0.4482, 0.0988, 0.8513], ["O", "2a", 0.0898, 0.7775, 0.5457], ["O", "2a", 0.2543, 0.7059, 0.7934], ["O", "2a", 0.4548, 0.4567, 0.6026], ["N", "2a", 0.3006, 0.0931, 0.5554]], "relaxed_in": "r²SCAN+rVV10", "starting_structure": "a measured one from the Crystallography Open Database"}, "ground_state": {"method": "r²SCAN+rVV10", "program": "dft", "energy_above_hull_meV_per_atom": 224, "magnetic_order": "none"}, "notes_on_the_results": {"notes": ["Without the coupling, neither edge is a threefold level that lies clear of the other bands, so no split-off energy is given.", "Spins at the valence edge: the band's two branches lie 3.1 meV apart. The edge lies 0.050 Å⁻¹ from the zone-boundary point k = (0, 0.5, 0), where time reversal makes them meet, and 3.0 meV higher than the band there. At that point the level is fourfold, or nearly, so no one linear coefficient describes it. In the directions that were tried, a step of 0.004 Å⁻¹ parts the two levels nearest the gap as an α of up to 0.09 eV Å would, which doesn't count.", "Spins at the conduction edge: the band's two branches lie within 1 meV of each other. The edge lies 0.100 Å⁻¹ from the zone-boundary point k = (0, 0.5, 0), where time reversal makes them meet, and 21 meV lower than the band there. That is more than the splitting, so the edge has been moved by something else, and no linear coefficient describes it.", "The remaining notes are on the crystal's structure and ground state.", "Its volume ends 6% smaller than in the measured structure from which it began. The calculation leaves out thermal and zero-point expansion.", "In our tests on crystals of molecules, so narrow a gap in r²SCAN+rVV10 was typically 25 to 40% narrower than HSE06's, which may itself be too narrow."]}, "run_times": {"this_property": ["r²SCAN single point, 2 runs (52 atoms): 6 s (24 k-points) and 27 s (80 k-points) on 16 vCPUs.", "r²SCAN single point with band energies, 3 runs (52 atoms, 24 k-points): from 14 s (bands at 9 k-points) to 36 s (bands at 73 k-points) on 16 vCPUs (Intel Xeon), summing to 76 s.", "r²SCAN+SOC single point with band energies (52 atoms, 24 k-points, with a search for the band edges over many further k-points): 2.7 min on 16 vCPUs (Intel Xeon).", "Together these used 73 vCPU-minutes."]}}